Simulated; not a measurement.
{"formula": "SrLa2RhO6", "space_group": "P2_1/c", "property": "band gap and magnetic moments under pressure", "method": {"name": "r²SCAN, from cells of slightly less and more volume with the shape and atoms relaxed, at 0 K", "program": "dft", "known_error": "In our tests of r²SCAN on nine mostly stiff crystals without moments, the gap's dE/d ln V was on average 1.0 eV from the measured one and its dE/dP 7 meV per GPa, though a soft crystal's error per GPa can be many times that, and those tests say nothing of a magnet's slopes."}, "notes": ["The remaining notes are on the crystal's structure and ground state.", "r²SCAN can choose the wrong magnetic order, or give one to a crystal that really has none."], "caution": "The crystal's structure or ground state is in some doubt; see the notes after the results.", "structure": {"cell": {"a": 5.722, "b": 6.114, "c": 9.998, "beta": 124.02}, "sites": [["Sr", "2a", 0, 0, 0], ["La", "4e", 0.2681, 0.0587, 0.7464], ["Rh", "2d", 0.5, 0, 0.5], ["O", "4e", 0.154, 0.0631, 0.2808], ["O", "4e", 0.2718, 0.6755, 0.0536], ["O", "4e", 0.4111, 0.2208, 0.0805]], "relaxed_in": "r²SCAN", "starting_structure": "a calculated one from the Alexandria database"}, "values": {"gap_slope_with_pressure_meV_per_GPa": -12.6, "gap_slope_with_log_volume_eV": 1.72, "least_direct_gap_slope_with_log_volume_eV": 1.05, "log_moment_slope_with_log_volume": 0.13, "hydrostatic_bulk_modulus_GPa": 136}, "ground_state": {"method": "r²SCAN", "program": "dft", "energy_above_hull_meV_per_atom": 68, "band_gap_eV": 0.25, "magnetic_order": "ferromagnetic"}, "notes_on_the_results": {"notes": ["With 1% less and more volume (steps of 0.01 in ln V), and the shape and atoms relaxed, in the same magnetic order, the pressure changes by +1.40 and −1.32 GPa, which is a bulk modulus of 136 GPa. Each 1% of volume changes a by 0.31%, b by 0.21% and c by 0.41%, and the angles too.", "The r²SCAN gap changes by −17 meV when squeezed and by +17 meV when stretched, so dE/d ln V is 1.72 eV and dE/dP is −12.6 meV per GPa.", "The least direct gap changes by −10 meV when squeezed and by +11 meV when stretched, so its dE/d ln V is 1.05 eV and its dE/dP is −7.7 meV per GPa.", "The integral of the spin density's size, which is 0.11 μB per atom, changes by −0.13% when squeezed and by +0.13% when stretched, so d ln m/d ln V is 0.13. The net moment doesn't change.", "The remaining notes are on the crystal's structure and ground state.", "Without a U, the gap in r²SCAN of a compound with moments on an open d shell can be several times too narrow.", "The ground state leaves out spin–orbit coupling, which is strong on Rh, and can change or remove the moments, and with them the order and any gap."]}, "run_times": {"this_property": ["r²SCAN relaxation in a fixed cell, 9 runs (20 atoms, 140 k-points, spin-polarised): from 39 s (4 steps) to 1.9 min (5 steps) on 16 vCPUs (Intel Xeon), summing to 9.8 min.", "r²SCAN single point with band energies, 3 runs (20 atoms, 140 k-points, bands at 162 k-points, spin-polarised): 42 to 76 s each on 16 vCPUs, summing to 3.0 min.", "Together these used 3.4 vCPU-hours."]}}